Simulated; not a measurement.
{"formula": "CaAu2Ga2", "space_group": "P4/nmm", "property": "optical response and colour of a metal", "method": {"name": "r²SCAN", "program": "dft", "known_error": "In our tests on 21 metals, its reflectance near 633 nm missed the measured one by 4 percentage points in the median, but by 19 to 28 in copper, TiN and AuAl₂, and in an earlier test by 38 in VN."}, "notes": ["The spectrum is that of independent particles, without local fields or spin–orbit coupling. The free electrons' damping isn't calculated, but taken as 0.1 eV. The transitions between bands are smeared by 0.1 eV, and their lifetimes, which would smooth peaks and dips, are left out.", "A reflectance is a flat surface's at normal incidence, and the colour is that of its mirror reflection in daylight. They and ε are means over polarisations. The film is free-standing and has that mean ε, and the sunlight is AM1.5G. The sphere is far smaller than the wavelength, and a value for a range is a mean over photon energy. The dip is the lowest clear local minimum from 390 to 750 nm, and its place is only rough.", "r²SCAN puts the filled d bands of Au too high, so any transitions from them begin too low, in a true metal by some tenths of an eV.", "The lowest plasmon is taken as the first energy at which ε₁ rises through zero with an ε₂ under 2, or under 5 if that zero is sharp. The strongest peak of energy loss can lie far higher. Over 8 eV ε₁ often grazes zero, so the plasmon can be many eV wide, and another zero could have counted. Its energy hasn't been tested against measurement."], "structure": {"origin_choice": 2, "cell": {"a": 4.36, "c": 10.658}, "sites": [["Ca", "2c", 0.25, 0.25, 0.2498], ["Au", "2a", 0.75, 0.25, 0], ["Au", "2c", 0.25, 0.25, 0.6341], ["Ga", "2b", 0.75, 0.25, 0.5], ["Ga", "2c", 0.25, 0.25, 0.8694]], "relaxed_in": "r²SCAN", "starting_structure": "a calculated one from the Alexandria database"}, "values": {"unscreened_plasma_energy_of_free_electrons_eV": 5.46, "least_unscreened_plasma_energy_over_polarisations_eV": 3.24, "polarisation_of_plasmon_and_onset": "across c", "lowest_plasmon_eV": 11.23, "interband_onset_eV": null, "reflectance_percent": {"450 nm": 67, "550 nm": 72, "633 nm": 70, "650 nm": 70}, "permittivity_at_633_nm": {"ε1": -14, "ε2": 19}, "dip_in_reflectance": {"wavelength_nm": 740, "reflectance_percent": 66}, "interband_ε2": {"0.5 eV": 110, "0.75 eV": 64, "1 eV": 33, "1.25 eV": 25, "1.5 eV": 18, "2 eV": 18, "3 eV": 5.1, "5 eV": 5.7}, "plasmonic_quality_−ε1/ε2_at_633_nm": 0.75, "colour_CIELAB": {"L*": 88, "a*": -2, "b*": 4, "C*": 5}, "sunlight_absorbed_by_an_opaque_piece_percent": 28, "daylight_through_a_10_nm_film_percent": 27, "width_of_hyperbolic_range_eV": 0.0, "absorption_of_a_small_sphere_in_water_um2_per_um3": {"400 to 700 nm": 24, "700 to 1350 nm": 4.3}, "mean_interband_ε2_from_800_to_2500_nm": 45}, "ground_state": {"method": "r²SCAN", "program": "dft", "energy_above_hull_meV_per_atom": 0, "magnetic_order": "none"}, "notes_on_the_results": {"notes": ["The free electrons' plasma energy is 5.46 eV (6.3 across c and 3.2 along c). The plasmon is given for light polarised across c, where the crystal conducts best. With the transitions between bands, the lowest plasmon lies at 11.23 eV, where that polarisation's ε₁ rises through zero and ε₂, with the free electrons' part, is 1.3.", "Up to 8 eV, the mean ε₂ of the transitions between bands has a local peak of 6.3 at 4.1 eV. For light polarised across c, the ε₂ of the transitions between bands is already over 1 at 0.3 eV, the lowest energy that is looked at, so no onset is given. A clear window, in which it stays under 1 just above the plasmon, is looked for only where the plasmon lies under 5 eV.", "The absorption of a small sphere of it in water has no strong, clear peak between 0.5 and 5 eV, but rises to 76 μm² per μm³ by 5 eV. The sphere's plasmon needs ε₁ near −3.5 and a small ε₂.", "From 3.37 eV to 3.95 eV, ε₁ is negative for one polarisation and positive for another, and that is the widest of several such stretches. But to count as hyperbolic it has to be larger in size than ε₂ in both, and no such range is 0.05 eV wide. Within that stretch it comes nearest at 3.60 eV, where ε is −2.0 + 5.3i across c and 0.95 + 6.3i along c."]}, "run_times": {"this_property": ["r²SCAN single point with independent-particle optics (10 atoms, 294 k-points, 147-point k-mesh for the optics, 147 bands, k·p interpolation between the k-points): 85 s on 4 vCPUs (AMD EPYC)."]}}